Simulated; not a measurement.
{"formula": "BiIn3S4", "space_group": "Cc", "property": "spin–orbit splittings at the band edges", "method": {"name": "r²SCAN with spin–orbit coupling", "program": "dft", "known_error": "In our tests on 11 semiconductors with no atom heavier than tellurium, r²SCAN's split-off energies were typically 5% under the measured ones (in Carrier and Wei, arXiv:cond-mat/0403409), while its gaps are usually too narrow, and its spin splittings have had only one test against measurement (Sakano et al., arXiv:1205.3005)."}, "notes": ["The bands, and so the gap, were made self-consistent with spin–orbit coupling, with no atom moved.", "Coordinates of k are in the reciprocal axes of the conventional cell.", "The remaining notes are on the crystal's structure and ground state.", "With spin–orbit coupling a gap in r²SCAN+rVV10 is usually too narrow, so it needn't be nearer the real one than the gap without."], "caution": "The crystal's structure or ground state is in some doubt; see the notes after the results.", "structure": {"cell": {"a": 13.401, "b": 7.148, "c": 8.696, "beta": 102.54}, "sites": [["Bi", "4a", 0, 0.0901, 0], ["In", "4a", 0.0297, 0.3911, 0.7802], ["In", "4a", 0.278, 0.0822, 0.6333], ["In", "4a", 0.3022, 0.3843, 0.287], ["S", "4a", 0.1734, 0.3974, 0.6315], ["S", "4a", 0.1995, 0.0974, 0.3321], ["S", "4a", 0.3701, 0.2204, 0.0705], ["S", "4a", 0.453, 0.2276, 0.7365]], "relaxed_in": "r²SCAN+rVV10", "starting_structure": "a calculated one from the Alexandria database"}, "values": {"r²SCAN_gap_without_the_coupling_eV": 0.91, "r²SCAN_gap_with_the_coupling_eV": 0.78, "valence_top_at": "near k = (0, 0.08, 0)", "conduction_bottom_at": "near k = (0.02, 0, 0.02)", "valence_spin_splitting_meV": 100, "valence_spin_splitting_coefficient_α_eV_Å": 0.7, "conduction_spin_splitting_meV": 26, "conduction_spin_splitting_coefficient_α_eV_Å": 0.75}, "ground_state": {"method": "r²SCAN+rVV10", "program": "dft", "energy_above_hull_meV_per_atom": 118, "magnetic_order": "none"}, "notes_on_the_results": {"notes": ["Without the coupling, neither edge is a threefold level that lies clear of the other bands, so no split-off energy is given.", "Spins at the valence edge: the band's two branches lie 101 meV apart. The edge lies 0.073 Å⁻¹ from Γ, where time reversal makes them meet, and 24 meV higher than the band there. Near Γ they part by 2αk, with a linear coefficient α of 0.70 eV Å along [0 1 0], 0.23 along [3 0 1], and next to nothing at right angles to both. The spins keep mostly to one axis, roughly along [1 0 −3]. Their component along it makes up 99% of their squared length, with each direction of k weighted by its splitting squared. But the spin–orbit field that splits the branches keeps less to one axis than the spins do, since they follow it more fully along some axes than along others. The field's share, which is the largest α² over the sum of α² along α's three principal axes, is 90%, and counts as the overall share. Rashba's pattern makes up 48% of the spins' squared length, with the same weights.", "Spins at the conduction edge: the band's two branches lie 26 meV apart. The edge lies 0.020 Å⁻¹ from Γ, where time reversal makes them meet, and 6.4 meV lower than the band there. Near Γ they part by 2αk, with a linear coefficient α of 0.75 eV Å roughly along [1 0 1], 0.42 along [0 1 0], and next to nothing at right angles to both. The spins turn the opposite way to k as k goes round the point, in Dresselhaus's pattern. Their component along any one axis makes up at most 77% of their squared length, with each direction of k weighted by its splitting squared. Rashba's pattern makes up 8% of the spins' squared length, with the same weights.", "The remaining notes are on the crystal's structure and ground state.", "Spin–orbit coupling narrows the gap in r²SCAN+rVV10 little, if at all. In our tests on such compounds of Pb, Bi or Po, that gap was typically 20 to 30% narrower than HSE06's, which may itself be too wide."]}, "run_times": {"this_property": ["r²SCAN single point, 2 runs (16 atoms): 21 s (30 k-points) and 37 s (120 k-points) on 4 vCPUs (Intel Xeon).", "r²SCAN single point with band energies, 2 runs (16 atoms, 72 k-points): 43 s (bands at 105 k-points) and 47 s (bands at 22 k-points) on 4 vCPUs.", "r²SCAN+SOC single point with band energies (16 atoms, 36 k-points, with a search for the band edges over many further k-points): 76 s on 16 vCPUs (AMD EPYC).", "Together these used 30 vCPU-minutes."]}}